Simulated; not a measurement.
{"formula": "RbNa2Sn2Br7", "space_group": "Imm2", "property": "relaxed structure and formation energy", "method": {"name": "r²SCAN+rVV10", "program": "dft"}, "notes": ["A learned potential took the relaxation's first steps, and DFT finished it. No distortion of lower symmetry was looked for, except any that an order of spins or orbitals brings, so the crystal may be unstable against one.", "The values with spin–orbit coupling rest on a further run, with no atom moved. All the others leave it out.", "The hull is built from a list of measured and predicted phases of these elements, in the same method. Most of those were relaxed by a learned potential and then loosely by DFT, which in a few left the potential's cell as it was.", "A label such as Br1 counts that element's sites, in the structure's order.", "The formation energy is relative to bcc Rb, bcc Na, grey Sn and solid Br₂.", "Our list of phases has no other structure of this formula, so none was compared.", "The gap of a halide in r²SCAN+rVV10 is typically 25 to 35% too narrow, by our tests.", "With spin–orbit coupling a gap in r²SCAN+rVV10 is usually too narrow, so it needn't be nearer the real one than the gap without."], "caution": "Some of these results are doubtful; see the notes after them.", "structure": {"cell": {"a": 5.845, "b": 22.911, "c": 5.876}, "sites": [["Rb", "2a", 0, 0, 0], ["Na", "4d", 0, 0.2504, 0.476], ["Sn", "4d", 0, 0.3765, 0.9745], ["Br", "2b", 0, 0.5, 0.9401], ["Br", "4d", 0, 0.1181, 0.4718], ["Br", "4d", 0, 0.2453, 0.977], ["Br", "4d", 0, 0.3828, 0.4502]], "relaxed_in": "r²SCAN+rVV10", "before_relaxation": {"source": "a calculated one from the Alexandria database", "space_group": "Imm2", "cell": {"a": 5.962, "b": 23.994, "c": 6.012}, "sites": [["Rb", "2a", 0, 0, 0], ["Na", "4d", 0, 0.2509, 0.3972], ["Sn", "4d", 0, 0.3782, 0.9068], ["Br", "2b", 0, 0.5, 0.8618], ["Br", "4d", 0, 0.1219, 0.3904], ["Br", "4d", 0, 0.2538, 0.898], ["Br", "4d", 0, 0.3796, 0.3784]]}}, "values": {"formation_energy_eV_per_atom": -1.325, "energy_above_hull_meV_per_atom": 49, "cohesive_energy_eV_per_atom": 3.03, "band_gap_eV": 1.27, "gap_is_direct": true, "least_direct_gap_eV": 1.27, "density_g_per_cm3": 3.92, "volume_Å3_per_atom": 32.79, "magnetic_order": "none", "formation_energy_with_spin_orbit_eV_per_atom": -1.318, "band_gap_with_spin_orbit_eV": 1.09, "least_direct_gap_with_spin_orbit_eV": 1.09, "dimensions_of_bonding": 3, "is_polar": true, "nearest_neighbours_Å": {"Sn–Br": 2.8, "Na–Br": 2.92, "Rb–Br": 3.87}, "neighbours": {"Rb": "12 Br at 3.87 to 4.40 Å [RbBr₁₂ cuboctahedron]", "Na": "6 Br at 2.92 to 3.04 Å [NaBr₆ octahedron, angles 87 to 95°]", "Sn": "6 Br at 2.80 to 3.08 Å [SnBr₆ octahedron, uneven bonds, angles 83 to 93°]", "Br1": "2 Sn at 2.84 Å (172° apart) and 4 Rb (2 at 3.90 and 2 at 4.40 Å)", "Br2 and Br4": "2 Sn at 2.80 to 3.08 Å, 1 Na at 3.03 to 3.04 Å and 2 Rb at 3.87 to 4.12 Å", "Br3": "4 Na (2 at 2.92, 1 at 2.93 and 1 at 2.95 Å) and 1 Sn at 3.00 Å"}, "lowest_mixture_of_other_formulas": [{"formula": "RbSn2Br5", "space_group": "I4/mcm", "share_of_atoms": 0.667, "formation_energy_eV_per_atom": -1.161, "structure_is_from": "the Materials Project"}, {"formula": "NaBr", "space_group": "Fm-3m", "share_of_atoms": 0.333, "formation_energy_eV_per_atom": -1.8, "structure_is_from": "the Materials Project"}], "energy_above_that_mixture_meV_per_atom": 49}, "notes_on_the_results": {"notes": ["The crystal's relaxation moved far from the starting structure.", "Through its 6 Br, Na shares edges with 4 Na and 4 Sn, and corners with 4 Na (Na–Br–Na 175 to 176°). Through its 6 Br, Sn shares edges with 4 Na, and corners with 5 Sn (Sn–Br–Sn 172 to 175°). That count leaves out Rb.", "No moments survive from a start with parallel spins.", "The band gap is direct, at the zone-boundary point k = (0.5, 0, 0.5). Here k is in the reciprocal axes of the conventional cell."], "on_the_method": {"known_error": "On compounds with a large volume per atom in our tests, it missed measured formation enthalpies by 0.06 eV per atom and volumes by 1.7% on average. Its competing phases and elements may have used any of our builds. Put on one zero, their energies agreed within 0.13 meV per atom in nine of ten, but about one magnetic run in fifty ended in another state."}}, "run_times": {"relaxation_and_ground_state": ["The learned potential PET-MAD, first guess at the structure, which DFT may not use (12 atoms): 9 s on 4 vCPUs (AMD EPYC).", "r²SCAN+rVV10 single point, 2 runs (12 atoms): 14 s (24 k-points) and 31 s (25 k-points, spin-polarised) on 4 vCPUs (Intel Xeon).", "r²SCAN+rVV10 relaxation, 2 runs (12 atoms, 25 k-points): 19 s (2 steps) and 53 s (9 steps) on 4 vCPUs (Intel Xeon).", "r²SCAN+rVV10 relaxation (12 atoms, 100 k-points, 6 steps): 23 s on 16 vCPUs (Intel Xeon).", "r²SCAN+rVV10 single point with band energies (12 atoms, 25 k-points, bands at 60 k-points): 9 s on 16 vCPUs (AMD EPYC).", "r²SCAN+rVV10 single point with band energies, 3 runs (12 atoms, 25 k-points): from 19 s (bands at 6 k-points) to 30 s (bands at 23 k-points) on 4 vCPUs (Intel Xeon), summing to 69 s.", "r²SCAN+rVV10+SOC single point with band energies, 2 runs (12 atoms, 24 k-points): 21 s (bands at 9 k-points) and 45 s (with a search for the band edges over many further k-points) on 16 vCPUs (Intel Xeon).", "Together these used 39 vCPU-minutes."]}}